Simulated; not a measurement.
{"material": "amorphous SiO₂/largely crystalline HfO₂ with an oxide layer of 50% Sm and 50% Te", "family": "dipole layers between amorphous silica and largely crystalline hafnia", "design": {"dopant": "Sm", "codopant": "Te", "share": 50}, "added_cations_1e14_per_cm2": {"Sm": 3.63, "Te": 3.63}, "method": "Learned potentials made this structure. NEP89 quenched the two films, and PET-MAD relaxed them, and then, with every mass set to 25 u, melted the middle of the stack at 5000 K, held it at 3200 K for 4.5 ps, cooled it to 1400 K in 9 ps and then to 100 K, and relaxed it. r²SCAN in our DFT code at 500 eV (PAW, Γ point, dipole correction) then relaxed it for up to 12 steps, towards 0.12 eV/Å. Atoms tagged 0 stayed where the potentials put them, and those tagged 2 moved as one body. The undoped stacks' and crystalline oxides' values were calculated beforehand in our DFT code, with the same PAW files. A threshold shift is the vacuum step of a blank, which is the same stack with a layer of HfO₂, less this stack's. The learned potential is poor for open 4f shells, so it melted Y in place of Sm, and only the DFT relaxation tells the two apart. There Sm is trivalent, with its 4f electrons held in the core, so their levels are left out of the gap.", "check_against_measurements": "This method missed its check: for six elements, differences between mean shifts were 0.32 V off, where 0.25 was allowed and predicting no change gives 0.44. That supports a large change's direction, and not its size. The other quantities are unchecked. No measured shift was compared for Sm. No measured shift was compared for Te.", "limits": "There is no silicon channel, gate metal or fixed charge, and the layer was put at the interface by hand. The potentials have no explicit long-range electrostatics. PET-MAD's energies favour large dipoles more than r²SCAN's do, so it probably exaggerates differences between layers. The slab's free faces can set its gap. The melt's height is fixed by an assumed volume for each oxide, which the added thickness mostly repeats.", "note": "This is one small glass. Its step scatters from glass to glass by 0.6 to 1.2 V, depending on the layer, so only the mean of many is a prediction. A state's shares are as our DFT code divides it among the atoms, and another division would give other shares.", "caution": "Some of these results are doubtful; see the notes after them.", "zero_of_the_shifts": "The blank only adds HfO₂ to HfO₂, which should shift nothing, yet its vacuum step lies 0.26 ± 0.05 V from that of the stack with no layer, for an unknown cause. So the zero of these shifts is unsure by about that much, and those from the blank were mostly more negative than the measured ones.", "threshold_shift_of_all_cells_V": {"mean": -0.492, "standard_error": 0.078, "cells": 128, "mean_from_the_stack_with_no_layer": -0.228}, "r2SCAN": {"vacuum_step_hafnia_less_silica_eV": 0.932, "slab_gap_eV": 1.422, "highest_filled_state_shares": {"O": 0.95, "Si": 0.0, "Hf": 0.05, "Sm": 0.0, "Te": 0.0}, "lowest_empty_state_shares": {"O": 0.38, "Si": 0.04, "Hf": 0.0, "Sm": 0.0, "Te": 0.57}, "threshold_shift_V": -2.208, "largest_force_left_eV_per_angstrom": 0.111, "dopants": {"Sm": {"effective_coordination_number": 5.6, "oxygen_bond_angstrom": 2.337, "share_of_its_oxygens_on_Si": 0.42, "share_of_its_oxygens_on_Hf": 0.42}, "Te": {"effective_coordination_number": 3.06, "oxygen_bond_angstrom": 1.892, "share_of_its_oxygens_on_Si": 0.31, "share_of_its_oxygens_on_Hf": 0.38}}, "Si_O_Si_bridges": 42, "oxygens_on_one_Si": 12, "O_O_bonds": 0}, "structure_from_the_learned_potentials": {"cell_angstrom": [10.5, 10.5, 30.0], "elements": "O O O O O O Si O Si Si Si O O O O O Si Si Si O O O O O O Si Si Si O O O Si O O O O Si O O O O Si O O O O Si Si O O Si Si O O Si O O O O O Si Si Si Si O O O Si O O O Si O O Hf O O Hf Hf Hf O O O Hf O O O O Hf O O O Hf O O Hf O O O O Hf O Hf O O Hf O O O O O O Hf Hf Hf O Hf Hf O O O Hf Hf O Hf O O O Hf O Hf O O O O O O O O Hf Hf O O Hf Sm Sm O Te O O O O Sm O O Te Sm O O O O O O O Te Te", "tags": "0100011001001011101011011001110111101000011011110111000011000001101010102222111211211221221221212221112212222111221111111222111212112121212222111111111111111111111111", "positions_angstrom": [[2.609, 7.785, 8.351], [6.974, 6.997, 12.472], [5.663, 5.964, 8.568], [4.306, 8.141, 6.403], [8.296, 1.01, 6.239], [4.508, 6.864, 13.968], [5.648, 9.745, 15.091], [8.242, 5.737, 7.563], [5.286, 4.387, 8.502], [1.603, 7.222, 17.109], [10.488, 8.053, 6.517], [6.395, 3.799, 7.492], [2.899, 6.958, 16.159], [2.153, 3.563, 5.783], [5.497, 3.791, 9.94], [1.14, 9.567, 9.723], [1.597, 3.797, 11.828], [8.825, 5.439, 6.076], [1.261, 8.006, 9.222], [3.838, 4.085, 7.84], [4.383, 1.475, 9.95], [1.437, 5.236, 12.527], [0.274, 1.742, 6.073], [1.388, 4.187, 10.271], [4.787, 8.345, 11.868], [6.728, 1.001, 6.57], [0.624, 3.317, 6.317], [5.316, 6.955, 12.587], [7.751, 6.763, 9.908], [0.607, 5.904, 17.248], [6.477, 1.127, 8.197], [5.482, 0.417, 9.324], [2.881, 2.829, 11.899], [6.184, 10.337, 10.718], [5.45, 2.816, 12.152], [6.797, 8.0, 7.587], [0.602, 3.178, 9.333], [1.538, 8.068, 5.999], [9.853, 0.628, 8.267], [2.889, 5.972, 6.328], [6.051, 10.086, 6.146], [0.636, 6.622, 11.993], [1.248, 1.707, 9.564], [4.785, 4.361, 5.423], [4.147, 0.452, 12.259], [9.505, 3.119, 9.873], [4.194, 1.908, 11.552], [0.287, 0.398, 9.564], [9.567, 6.902, 5.779], [9.81, 0.56, 10.915], [5.385, 9.863, 12.111], [7.962, 6.219, 11.432], [9.976, 4.324, 5.747], [4.895, 9.647, 8.467], [7.15, 6.618, 8.38], [6.222, 2.207, 5.586], [9.52, 6.252, 11.866], [1.127, 7.019, 10.475], [7.487, 4.775, 5.314], [0.604, 3.731, 7.871], [3.409, 4.463, 6.306], [5.507, 8.925, 7.149], [6.265, 3.812, 5.872], [5.84, 4.229, 11.445], [1.023, 7.755, 13.014], [0.049, 7.833, 8.168], [6.232, 9.884, 13.476], [2.859, 7.511, 6.767], [7.447, 4.615, 11.546], [9.984, 9.557, 6.168], [6.073, 8.336, 15.73], [9.77, 0.587, 6.66], [8.875, 3.55, 22.672], [1.882, 8.801, 22.679], [7.125, 10.215, 23.158], [3.625, 1.155, 24.686], [0.081, 4.658, 21.051], [3.716, 0.728, 19.178], [1.843, 3.314, 20.614], [5.377, 2.302, 24.26], [1.85, 4.835, 19.273], [5.351, 7.117, 18.834], [3.631, 8.846, 24.638], [0.267, 0.777, 19.239], [2.104, 7.363, 18.671], [1.878, 6.079, 22.87], [7.128, 6.406, 24.682], [0.225, 7.382, 20.782], [7.127, 4.964, 23.156], [1.878, 3.551, 22.675], [7.178, 5.838, 17.255], [5.38, 3.548, 22.674], [3.626, 10.214, 23.161], [7.522, 2.91, 17.07], [8.877, 8.799, 22.676], [7.149, 5.947, 19.382], [0.128, 6.405, 24.684], [5.376, 0.827, 22.872], [7.127, 1.156, 24.682], [8.878, 1.606, 19.226], [0.008, 5.908, 19.403], [5.495, 4.662, 19.233], [8.876, 2.302, 24.257], [3.628, 3.597, 24.632], [3.598, 2.155, 20.608], [1.879, 7.55, 24.262], [1.878, 0.829, 22.871], [0.126, 1.157, 24.684], [3.629, 6.404, 24.682], [2.045, 10.154, 19.079], [5.291, 9.96, 19.072], [10.221, 0.499, 17.16], [0.127, 10.216, 23.16], [3.628, 4.964, 23.156], [8.912, 8.596, 20.427], [7.183, 9.982, 20.985], [5.391, 3.265, 20.594], [3.768, 5.827, 19.303], [7.088, 7.473, 20.742], [7.062, 2.15, 20.847], [1.617, 2.28, 18.778], [5.378, 7.551, 24.258], [1.877, 2.302, 24.26], [0.126, 8.847, 24.635], [5.308, 8.524, 20.505], [3.572, 7.41, 20.696], [7.219, 4.683, 21.046], [8.877, 0.826, 22.87], [1.875, 8.642, 20.471], [5.376, 8.799, 22.673], [7.043, 0.704, 19.354], [3.635, 9.941, 21.018], [5.378, 6.076, 22.867], [0.192, 2.148, 20.857], [7.125, 8.848, 24.632], [10.388, 9.032, 18.822], [7.127, 3.599, 24.634], [3.999, 9.749, 14.893], [0.124, 3.598, 24.631], [0.127, 4.966, 23.157], [8.878, 7.551, 24.261], [8.878, 6.078, 22.87], [5.464, 1.978, 18.799], [8.884, 3.192, 20.595], [2.64, 8.156, 14.401], [5.392, 2.436, 16.454], [0.286, 2.849, 12.336], [9.186, 2.248, 11.527], [8.864, 7.056, 19.044], [8.073, 9.615, 18.591], [0.916, 8.47, 16.323], [3.924, 2.297, 14.732], [5.176, 6.438, 16.18], [8.954, 4.551, 19.075], [6.147, 0.537, 15.903], [7.921, 4.465, 16.176], [1.868, 3.942, 17.208], [1.352, 2.658, 15.578], [3.668, 4.661, 21.029], [4.975, 5.547, 11.789], [3.792, 4.84, 17.374], [3.43, 1.306, 17.116], [0.091, 9.996, 20.992], [6.231, 4.468, 15.271], [9.495, 9.278, 17.155], [2.554, 1.208, 15.367]]}, "structure_after_r2SCAN": {"cell_angstrom": [10.5, 10.5, 30.0], "elements": "O O O O O O Si O Si Si Si O O O O O Si Si Si O O O O O O Si Si Si O O O Si O O O O Si O O O O Si O O O O Si Si O O Si Si O O Si O O O O O Si Si Si Si O O O Si O O O Si O O Hf O O Hf Hf Hf O O O Hf O O O O Hf O O O Hf O O Hf O O O O Hf O Hf O O Hf O O O O O O Hf Hf Hf O Hf Hf O O O Hf Hf O Hf O O O Hf O Hf O O O O O O O O Hf Hf O O Hf Sm Sm O Te O O O O Sm O O Te Sm O O O O O O O Te Te", "tags": "0100011001001011101011011001110111101000011011110111000011000001101010102222111211211221221221212221112212222111221111111222111212112121212222111111111111111111111111", "positions_angstrom": [[2.609, 7.785, 8.351], [7.214, 6.955, 12.463], [5.663, 5.964, 8.568], [4.306, 8.141, 6.403], [8.296, 1.01, 6.239], [4.809, 6.915, 13.972], [6.18, 9.807, 15.0], [8.242, 5.737, 7.563], [5.286, 4.387, 8.502], [1.97, 7.148, 17.018], [10.488, 8.053, 6.517], [6.395, 3.799, 7.492], [3.284, 6.886, 16.103], [2.153, 3.563, 5.783], [5.487, 3.806, 9.94], [1.13, 9.551, 9.722], [1.794, 3.756, 11.829], [8.825, 5.439, 6.076], [1.267, 7.999, 9.225], [3.838, 4.085, 7.84], [4.457, 1.44, 9.986], [1.604, 5.207, 12.487], [0.274, 1.742, 6.073], [1.627, 4.102, 10.246], [5.058, 8.329, 11.836], [6.728, 1.001, 6.57], [0.624, 3.317, 6.317], [5.568, 6.946, 12.586], [7.814, 6.76, 9.876], [0.977, 5.836, 17.116], [6.477, 1.127, 8.197], [5.528, 0.394, 9.328], [3.073, 2.79, 11.95], [6.341, 10.321, 10.635], [5.677, 2.766, 12.097], [6.797, 8.0, 7.587], [0.722, 3.17, 9.338], [1.538, 8.068, 5.999], [9.853, 0.628, 8.267], [2.889, 5.972, 6.328], [6.051, 10.086, 6.146], [0.786, 6.585, 11.979], [1.31, 1.666, 9.487], [4.785, 4.361, 5.423], [4.369, 0.389, 12.27], [9.658, 3.164, 9.952], [4.377, 1.867, 11.603], [0.302, 0.4, 9.562], [9.567, 6.902, 5.779], [9.861, 0.602, 10.918], [5.644, 9.846, 12.075], [8.126, 6.174, 11.378], [9.976, 4.324, 5.747], [4.895, 9.647, 8.467], [7.15, 6.618, 8.38], [6.222, 2.207, 5.586], [9.684, 6.163, 11.797], [1.219, 6.977, 10.441], [7.487, 4.775, 5.314], [0.604, 3.731, 7.871], [3.409, 4.463, 6.306], [5.507, 8.925, 7.149], [6.265, 3.812, 5.872], [5.979, 4.21, 11.421], [1.169, 7.73, 12.978], [0.049, 7.833, 8.168], [6.618, 9.943, 13.332], [2.859, 7.511, 6.767], [7.588, 4.579, 11.437], [9.984, 9.557, 6.168], [6.749, 8.422, 15.561], [9.77, 0.587, 6.66], [9.355, 3.44, 22.529], [2.362, 8.691, 22.536], [7.606, 10.104, 23.014], [4.106, 1.045, 24.543], [0.57, 4.554, 20.908], [4.162, 0.653, 19.017], [2.294, 3.22, 20.47], [5.857, 2.192, 24.117], [2.331, 4.753, 19.124], [5.784, 7.037, 18.624], [4.111, 8.736, 24.494], [0.711, 0.69, 19.09], [2.45, 7.276, 18.577], [2.359, 5.969, 22.726], [7.608, 6.295, 24.539], [0.685, 7.308, 20.662], [7.607, 4.854, 23.013], [2.358, 3.441, 22.532], [7.732, 5.834, 17.094], [5.861, 3.438, 22.53], [4.107, 10.104, 23.018], [8.185, 3.037, 16.585], [9.357, 8.688, 22.533], [7.646, 5.838, 19.23], [0.609, 6.295, 24.541], [5.856, 0.717, 22.729], [7.608, 1.046, 24.539], [9.31, 1.518, 19.067], [0.484, 5.829, 19.298], [5.977, 4.576, 19.054], [9.357, 2.192, 24.114], [4.109, 3.486, 24.488], [4.065, 2.073, 20.435], [2.36, 7.44, 24.119], [2.358, 0.718, 22.728], [0.607, 1.046, 24.541], [4.11, 6.293, 24.539], [2.499, 10.069, 18.937], [5.732, 9.88, 18.919], [10.632, 0.432, 17.001], [0.608, 10.105, 23.017], [4.108, 4.854, 23.013], [9.374, 8.502, 20.306], [7.658, 9.87, 20.832], [5.871, 3.187, 20.452], [4.23, 5.712, 19.163], [7.524, 7.363, 20.568], [7.518, 2.044, 20.72], [2.05, 2.192, 18.634], [5.858, 7.441, 24.115], [2.358, 2.191, 24.117], [0.607, 8.737, 24.492], [5.764, 8.433, 20.354], [4.043, 7.306, 20.521], [7.673, 4.576, 20.892], [9.358, 0.716, 22.726], [2.336, 8.567, 20.357], [5.856, 8.689, 22.53], [7.486, 0.613, 19.227], [4.105, 9.849, 20.861], [5.858, 5.966, 22.724], [0.649, 2.042, 20.709], [7.605, 8.737, 24.489], [10.774, 8.992, 18.655], [7.608, 3.488, 24.491], [4.527, 9.698, 14.912], [0.605, 3.488, 24.488], [0.608, 4.856, 23.014], [9.358, 7.441, 24.118], [9.359, 5.968, 22.727], [5.952, 1.915, 18.64], [9.342, 3.087, 20.461], [2.894, 8.235, 14.384], [5.873, 2.615, 16.349], [0.49, 2.806, 12.323], [9.338, 2.294, 11.598], [9.347, 6.976, 18.932], [8.447, 9.512, 18.395], [1.318, 8.395, 16.2], [4.416, 2.224, 14.539], [5.66, 6.584, 16.166], [9.414, 4.468, 18.965], [6.664, 0.626, 15.764], [8.427, 4.662, 15.794], [2.29, 3.829, 16.99], [1.818, 2.548, 15.223], [4.158, 4.566, 20.872], [5.165, 5.542, 11.809], [4.288, 4.682, 17.195], [3.838, 1.336, 16.946], [0.564, 9.901, 20.838], [6.697, 4.676, 15.003], [9.84, 9.248, 17.016], [3.064, 1.137, 15.18]]}, "notes_on_the_results": {"known_limit": "Where our DFT code holds a lanthanide's 4f shell in the core, it uses pslibrary's PAW files with an added f projector. That projector was set by agreement with VASP, so a repeat in VASP isn't wholly independent. "}, "run_times": ["melt and quench of 2 cells with the learned potential PET-MAD, 64 runs (166 atoms): 2,149 to 7,914 s each on 4 vCPUs (AMD EPYC, Intel Xeon).", "r²SCAN relaxation in our DFT code, 128 runs (166 atoms): 129 to 959 s each on 16 vCPUs (AMD EPYC, Intel Xeon).", "HSE06 single point in our DFT code, 4 runs (166 atoms): 522 to 1,186 s each on 16 vCPUs (AMD EPYC, Intel Xeon)."]}